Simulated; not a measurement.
{"formula": "PbUO4", "space_group": "Pbcm", "property": "point defect", "of": {"defect": "interstitial Pb"}, "method": {"name": "r²SCAN supercell at one k-point, searched from several starting structures in PBEsol, relaxed in VASP, given its energies by single points in our DFT code, corrected for its size, and set against HSE06's band edges", "program": "VASP 6.6.1 for the supercells' structures, with our DFT code for their energies, our DFT code for the band edges and the permittivity, and pydefect 0.10.1 for the correction", "known_error": "This sort of defect wasn't checked systematically, but donors' levels deeper than 0.1 eV were 0.4 eV from measured ones on average, and anion vacancies' 0.6 eV; formation energies were 0.5 eV off for Schottky and Frenkel pairs, nearly all in halides, and a like calculation of neutral oxygen vacancies was 0.8 eV off. All those tests but the oxygen vacancies' had VASP's energies for the supercells, and not our DFT code's. The cells weren't relaxed again in our DFT code, which would usually change the energies only slightly. A capture's relaxation and emission peak are more sensitive to that."}, "notes": ["Charges from +4 to 0 were calculated, in a supercell of 48 atoms whose images lie 9.7 Å apart. There, at one mean-value k-point, away from Γ, VASP relaxed 13 defect structures with PBEsol, and then, with r²SCAN, the best at each charge that the defect held. A relaxation stops, often at its first step in the second functional, once it is predicted to gain under 4 meV more in the first or 8 meV in the second, and that gain is counted. One that runs out of steps may have up to 50 meV left. The size correction (after Kumagai and Oba) uses a static permittivity of 24 to 52 by axis.", "The remaining notes are on the crystal's structure and ground state.", "Where empty 5f levels set the gap, that in r²SCAN can be far narrower than a hybrid functional's, and we haven't tested it against measurement.", "With spin–orbit coupling a gap in r²SCAN is usually too narrow, so it needn't be nearer the real one than the gap without."], "caution": "Some of these results are doubtful; see the notes after them.", "structure": {"cell": {"a": 5.586, "b": 7.98, "c": 8.248}, "sites": [["Pb", "4d", 0.4947, 0.2049, 0.25], ["U", "4a", 0, 0, 0], ["O", "4c", 0.8425, 0.25, 0], ["O", "4d", 0.1357, 0.0395, 0.25], ["O", "8e", 0.2963, 0.0863, 0.5782]], "relaxed_in": "r²SCAN", "starting_structure": "a calculated one from the Materials Project"}, "values": {"host_band_gap_eV": 3.14, "stable_charges": [4, 2, 1], "further_charges_may_be_stable": true, "transition_levels": [{"charges": "+4/+2", "above_valence_band_eV": 0.74, "below_conduction_band_eV": 2.4}, {"charges": "+2/+1", "above_valence_band_eV": null, "below_conduction_band_eV": null}], "formation_energy_with_fermi_level_at_valence_band_top_eV": {"+4": -1.81, "+3": -0.86, "+2": -0.33, "+1": null}, "formation_energy_with_fermi_level_in_mid_gap_eV": 2.8, "growth_for_these_energies": {"favours_the_defect": "most", "chemical_potentials_from_elements_at_0_K_eV": {"Pb": -0.68}, "in_equilibrium_with": ["solid Pb₃UO₆ from the Materials Project", "solid Pb₃U₄O₁₃ (structure by analogy)"]}, "opposite_growth": {"chemical_potentials_from_elements_at_0_K_eV": {"Pb": -1.95}, "in_equilibrium_with": ["O₂ gas at 1000 K and 1 bar", "solid U₃O₈"], "adds_to_formation_energy_eV": 1.27}, "capture_of_a_carrier": {"charge_before": 4, "captures": "electron", "zero_phonon_line_eV": 2.18, "relaxation_energy_eV": 0.58, "mean_phonon_energy_meV": 59, "huang_rhys_factor": null, "classical_barrier_to_nonradiative_capture_eV": null, "emission_peak_if_radiative_eV": 1.6, "emission_width_at_300_K_eV": 0.48}}, "ground_state": {"method": "r²SCAN", "program": "our DFT code", "energy_above_hull_meV_per_atom": 0, "magnetic_order": "none"}, "notes_on_the_results": {"notes": ["Aligned by the mean electrostatic potential, HSE06's valence-band top lies 0.54 eV below r²SCAN's, and its conduction-band bottom 0.92 eV above r²SCAN's, whose gap is 1.68 eV with the supercell's settings. These values leave out spin–orbit coupling, which narrows the ground state's gap by 0.31 eV. Unless it is said below, a deep level stays put while those edges move, so its depth changes by that edge's shift.", "The formation energies and levels are from single points in our DFT code with r²SCAN, at the same k-point, on the structures that VASP relaxed: the perfect cell's and the defect's at charges of +4, +3, +2, +1 and 0. The elements' energies are our DFT code's too, as the chemical potentials are. The structures, the spins, the orbitals that decide which states count, the band masses and the relaxation that follows a capture are VASP's. So are r²SCAN's own gap and band edges above, and the energy by which the perfect crystal traps a carrier, which therefore compares only roughly with the energies here.", "The level (+4/+2) takes more than one electron at once (negative U), and there the charge +3 lies 0.22 eV higher. The level (+2/+1) isn't settled: at a charge of +1, its electron might trap itself in so polar a crystal, and no distortion that would trap it was calculated. It isn't known whether the defect can turn negative.", "At a charge of +2, it has 4 O at 2.27 to 2.60 Å, and 2 Pb atoms have moved 0.8 to 0.9 Å away from it. At a charge of +4, it has 4 O at 2.08 to 2.34 Å, and one Pb atom has moved 1.4 Å away from it.", "From its element at 0 K, whatever else that would form, it costs 0.68 eV less.", "At a charge of +4 the defect can capture an electron from the conduction-band bottom, which frees 2.18 eV. The atoms then move, by 2.4 amu^½ Å in mass-weighted distance, and give 0.58 eV to phonons, so the emission peaks at 1.60 eV. Of that relaxation, 0.23 eV is the correction for the cell's size, mostly for the ions' polarisation beyond it. The motion and its forces are only those within the cell. By the forces that set off that motion, the phonons' mean energy is 59 meV. That makes the band 0.44 eV wide at half its height in the cold, and 0.48 eV at 300 K. The classical barrier to capture and the Huang–Rhys factor are too sensitive to the small forces that were left on the initial structure to be given. Any error in HSE06's gap passes into these energies. This capture is at the level (+4/+3), 0.96 eV above the valence-band top and 2.18 eV below the conduction-band bottom. That isn't among the levels above, since the state at a charge of +3 misses being stable by 0.22 eV where it comes nearest. In that state, with one unpaired electron and 64% of the atoms' spin on two Pb and four O, it has 4 O at 2.15 to 2.41 Å, and one Pb atom has moved 1.5 Å away from it. Stiff modes rule the phonons' mean energy, so a Huang–Rhys factor made from it would be a lower bound. The electron is taken from its band's edge, though by this method it first traps itself in this crystal, by 0.63 eV, which would lower the zero-phonon line by as much. In our tests in GaN, this method's emission peaks were 0.15 to 0.9 eV too low.", "Much of the conduction-band bottom lies on U, whose 5f levels r²SCAN misplaces, so the defect's levels are less sure than usual.", "These further numbers aren't settled. By r²SCAN's own states, at +4, +3, +2, +1 and 0, (+1/0) lies 0.15 eV inside the conduction band, and (+2/+1) lies 1.01 eV inside the conduction band. A carrier in a wide orbital is counted from its band edge there, and moves with it from r²SCAN to HSE06. The energy of so spread an electron depends on the cell. At its one k-point, the perfect crystal's lowest empty level lies 0.00 eV above the conduction-band bottom.", "Whether a charge more negative than +1 is stable isn't known, since that turns on an energy that this method can't give.", "These numbers aren't settled, and are only for information. With the Fermi level at the valence-band top, the formation energy came out at 2.65 eV or less at a charge of +1 and 5.71 eV or less at 0. A bound isn't a run's energy, but that of the next charge with a weakly bound carrier added.", "O₂ is taken as no richer than at 1000 K and 1 bar, and all else is at 0 K. With the Fermi level less than 0.45 eV above the valence-band top its energy is below zero, so it would form until it had pushed the Fermi level back.", "The size correction reaches 2.3 eV, so the energy at a charge of +4 and +3 is less sure. Each charge's spin was chosen at a k-point that splits degenerate levels, and in PBEsol unless another came close there, so a higher one may be the true one. Only its likeliest places were calculated, so a lower one may have been missed. Only the nearest neighbours are listed, so longer bonds may be left out. In such a compound of Pb, HSE06's gap may be too wide as well as too narrow, and the levels' depths err with it. The edges' error also passes into the formation energies of charged states, and of those with a shallow or localised carrier."]}, "run_times": {"this_property": ["Our DFT code, r²SCAN single point, 7 runs: from 27 s (24 atoms, 24 k-points) to 2.6 min (49 atoms, 1 k-point, charged cell) on 4 vCPUs, summing to 12 min.", "Our DFT code, HSE06 single point (24 atoms, 36 k-points): 97 s on 16 vCPUs (AMD EPYC).", "Our DFT code, r²SCAN single point with band energies (24 atoms, 54 k-points, bands at 4 k-points): 12 s on 4 vCPUs (AMD EPYC).", "Our DFT code, r²SCAN DFPT Γ-point phonons, permittivity and Born charges with their ground state (24 atoms, 48 k-points, 192-point k-mesh for the field's response in a reduced basis): 17 min on 16 vCPUs (AMD EPYC).", "pydefect, finite-size charge corrections, 17 runs: 2 to 4 s each on 4 vCPUs, summing to 41 s.", "Its runs, timed or not, include those on the perfect crystal, and any on an element, but not those behind its hull of competing phases."]}}